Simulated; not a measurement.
{"formula": "Zn2Si2As3P", "space_group": "C2", "property": "vacancy", "of": {"defect": "P vacancy", "charge": 0}, "method": {"name": "r²SCAN supercell, relaxed in a fixed cell", "program": "dft", "known_error": "In 25 pure metals the vacancy's energy was 0.3 eV from the measured one on average and up to 1.1 eV off, and five vacancies other than O's in compounds with a gap were 0.2 to 1.1 eV too low; no alloy or metallic compound was checked, and of magnetic compounds only two oxides, whose O vacancies were 0.3 and 0.9 eV too high."}, "notes": ["It is in a supercell of 64 atoms that repeats every 11.1 Å.", "In the compound the chemical potential of P is at most its element's, and wherever it is lower, the vacancy costs less by as much.", "Only the neutral defect was calculated, though in a crystal with a gap a charged one may cost less.", "The remaining notes are on the crystal's structure and ground state.", "The gap in r²SCAN is typically 20 to 30% too narrow, by our tests."], "caution": "Some of these results are doubtful; see the notes after them.", "structure": {"cell": {"a": 12.112, "b": 5.557, "c": 5.537, "beta": 116.85}, "sites": [["Zn", "4c", 0.1212, 0, 0.8621], ["Si", "4c", 0.1232, 0.514, 0.3786], ["As", "2a", 0, 0.2726, 0], ["As", "4c", 0.2499, 0.7599, 0.2611], ["P", "2b", 0, 0.74, 0.5]], "relaxed_in": "r²SCAN", "starting_structure": "a calculated one from the Materials Project"}, "values": {"formation_energy_with_its_atom_put_in_its_element_eV": 3.37, "the_same_with_no_atom_moved_eV": 3.84, "element_as": "black P (space group Cmce; measured enthalpies usually start from red P or else from white P, which lies higher)", "change_of_net_moment_muB": null}, "ground_state": {"method": "r²SCAN", "program": "dft", "energy_above_hull_meV_per_atom": 4, "magnetic_order": "none"}, "notes_on_the_results": {"notes": ["The energy with no atom moved is rough, since it adds the gain by relaxing as found on the relaxation's coarser k-points.", "Relaxing moves the nearest atoms: 2 Si by 0.10 Å inwards on average; 2 Zn by between 1.15 Å inwards and 0.44 Å outwards. The distances that shorten by 0.4 Å or more, to under 3.6 Å, are 1 Si–Zn from 3.81 to 2.58 Å and 1 Si–Zn from 3.78 to 2.69 Å.", "It has no moment in this cell, where both spins share an odd number of electrons equally, though a lone vacancy would have at least one unpaired. The crystal's gap in r²SCAN is 1.43 eV, and the vacancy leaves 1.0 empty states in it, about 0.4 eV above the valence band (from 0.0 to 0.4 eV in this cell). Its filled levels lie in the valence band or near it, so any electrons that it frees lie that low, which doesn't rule out a deep donor.", "The final run's finer k-points raised the vacancy's energy by 0.14 eV, which is included. A learned potential (PET-OMat) gave DFT its first guess. It also pushed the atoms around this vacancy to look for other minima, and the lowest that it reached in that way led DFT to the form that counts. Such a search can miss a still lower one. Also relaxed: the same site from its first guess, at the same energy (its largest move is Zn's 0.30 Å and its highest filled level lies about 0.6 eV above the valence band)."]}, "run_times": {"this_property": ["The learned potential PET-OMat, relaxations of a supercell with a vacancy (63 atoms, 1 defect position): 28 s on 16 vCPUs (AMD EPYC).", "r²SCAN relaxation in a fixed cell, 4 runs (4 k-points): from 12 s (64 atoms, 5 steps) to 47 s (63 atoms, 6 steps) on 16 vCPUs, summing to 2.1 min.", "r²SCAN single point, 8 runs (63 atoms): from 12 s to 69 s (both of those: 4 k-points, spin-polarised) on 16 vCPUs, summing to 5.4 min.", "r²SCAN single point, 3 runs: from 6 s (8 atoms, 32 k-points) to 96 s (63 atoms, 4 k-points) on 4 vCPUs (Intel Xeon), summing to 2.1 min.", "Together these used 2.3 vCPU-hours.", "Its runs, timed or not, include those on the perfect crystal, but not any shared ones behind its element's energy."]}}